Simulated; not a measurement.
{"material": "amorphous As₂₀Sb₁₁Te₆₉", "nominal_atomic_percent": {"As": 20.0, "Sb": 11.0, "Te": 69.0}, "how_its_cells_were_made": "A learned potential (a NEP) cooled 6 melts of about 100 atoms (starting temperature 1200 K) at 0.7 K/ps, under 0.3 GPa, and another, PET-MAD, annealed them. VASP, in r²SCAN+rVV10 without spin, then relaxed each glass's atoms and volume at 0 K. The melts were cooled under a load, which was chosen to bring six trial glasses near their measured densities. So fast a quench leaves more disorder than a real glass has, and the composition may really crystallise or unmix.", "cell": "Number 2 of 6. One cell's values scatter about the glass's.", "atoms_in_the_cell": {"As": 21, "Sb": 11, "Te": 71}, "structure": {"method": "A learned potential's quench, last relaxed in r²SCAN+rVV10 by our DFT code.", "cubic_cell_side_angstrom": 15.178, "positions_angstrom": {"As": [[8.53, 11.25, 10.29], [7.05, 11.34, 15.14], [3.76, 0.01, 7.71], [12.19, 13.63, 1.21], [13.55, 0.11, 2.57], [11.66, 11.47, 7.52], [10.36, 9.85, 14.4], [8.93, 11.69, 1.58], [4.24, 6.44, 3.66], [5.04, 7.59, 9.61], [14.3, 13.71, 6.14], [11.82, 8.4, 12.93], [9.0, 6.22, 13.99], [7.57, 8.79, 11.86], [14.16, 4.87, 6.86], [1.67, 12.36, 14.02], [6.91, 3.54, 12.72], [8.19, 8.59, 14.29], [12.97, 4.18, 13.61], [5.24, 1.77, 13.02], [7.67, 13.01, 13.46]], "Sb": [[11.66, 5.05, 4.66], [4.09, 3.17, 1.1], [7.97, 0.09, 5.83], [12.07, 1.71, 6.15], [1.08, 3.71, 3.64], [0.79, 14.64, 10.35], [0.73, 5.55, 11.68], [8.03, 4.07, 6.0], [14.16, 11.13, 10.35], [7.39, 8.9, 4.11], [12.47, 3.2, 10.05]], "Te": [[2.41, 1.18, 2.42], [3.48, 2.85, 5.12], [7.54, 10.44, 7.87], [14.3, 2.27, 12.07], [6.14, 4.42, 10.34], [6.07, 5.17, 14.65], [0.04, 13.53, 3.65], [14.17, 11.11, 6.77], [3.77, 5.94, 13.09], [0.02, 0.32, 0.44], [9.63, 14.25, 1.52], [8.06, 0.16, 10.73], [11.6, 9.88, 9.63], [13.31, 7.04, 8.15], [13.2, 6.06, 10.93], [11.82, 14.2, 5.25], [8.68, 7.47, 7.84], [3.16, 5.0, 6.98], [4.83, 8.57, 12.19], [6.16, 6.42, 6.96], [5.63, 4.14, 3.73], [0.24, 2.98, 8.31], [4.17, 9.3, 5.89], [4.35, 0.37, 10.25], [2.92, 2.97, 13.65], [0.06, 5.43, 14.42], [13.53, 4.99, 2.33], [4.25, 13.87, 4.49], [5.79, 7.78, 2.03], [9.35, 5.74, 3.09], [2.47, 10.54, 2.18], [6.31, 0.65, 3.63], [10.36, 3.43, 11.99], [6.81, 2.02, 7.52], [5.14, 12.67, 1.23], [2.0, 12.28, 11.37], [1.12, 8.39, 11.46], [0.39, 8.81, 2.9], [13.11, 7.4, 5.14], [2.41, 9.91, 14.6], [8.88, 6.53, 11.33], [1.9, 13.32, 8.03], [12.27, 3.05, 0.78], [3.98, 13.72, 14.12], [6.29, 1.12, 0.22], [13.25, 9.79, 1.84], [11.77, 11.35, 3.68], [13.67, 11.56, 13.14], [8.13, 3.17, 0.64], [3.73, 3.04, 9.94], [9.45, 13.56, 9.13], [6.25, 12.08, 11.41], [10.16, 4.96, 7.67], [14.26, 8.93, 13.89], [4.84, 10.08, 8.6], [2.49, 5.64, 1.78], [9.79, 0.79, 12.74], [9.77, 2.1, 4.46], [10.73, 1.29, 8.52], [9.7, 8.41, 2.5], [5.6, 13.46, 6.9], [13.3, 13.81, 9.95], [10.04, 12.02, 12.87], [0.6, 1.59, 5.95], [11.5, 6.59, 14.74], [2.47, 11.38, 5.3], [7.24, 11.71, 3.62], [12.77, 14.97, 14.18], [2.43, 7.61, 9.07], [10.49, 9.9, 5.73], [0.97, 6.12, 5.6]]}}, "density": {"method": "The volume that VASP's r²SCAN+rVV10 gave after the learned potential's quench.", "known_error": "It was about 4% under the measured density in 32 chalcogenide glasses and films.", "g_per_cm3": 5.69}, "thermal_conductivity": {"method": "Calculated by the harmonic theory of Allen and Feldman, in r²SCAN+rVV10 without spin, by our plane-wave PAW DFT code. That relaxed the cell's atoms again at its volume, to 0.003 eV/Å, and found its force constants by perturbation theory, at 300 eV and Γ. They were interpolated to 4×4×4 wavevectors, with the long-ranged forces of the Born charges. A mode's diffusivity sums its couplings to the others by the heat flux, and we gave that sum's delta function a Gaussian's standard deviation of 0.26 meV, which is four spacings of the lower half of the modes. The modes have Bose–Einstein statistics, and the structure is frozen at every temperature. Anharmonicity, the long free paths of sound waves, any electrons' heat and a film's interfaces are left out.", "known_error": "It usually reads low, and it failed its check on changes. For about 35 chalcogenide glasses and films at room temperature, it gave a median of about 0.75 of the measured value, and 0.6 to 1.15 for eight in ten. Most bulk selenides read about 0.7, as did Ge₂Sb₂Te₅, the best-measured film, while one laboratory's films and two Te-rich glasses mostly read high. It followed the changes among bulk Ge–Ga–Se glasses, but among like tellurides it did worse than assuming none. Other temperatures are unchecked, and many such glasses soften or crystallise below 600 K.", "at_300_k_w_per_m_k": 0.143, "along_x_y_and_z_at_300_k_w_per_m_k": [0.147, 0.126, 0.157], "by_temperature_w_per_m_k": {"100 K": 0.135, "150 K": 0.14, "200 K": 0.142, "250 K": 0.143, "300 K": 0.143, "400 K": 0.144, "500 K": 0.144, "600 K": 0.144}}, "dielectric_response": {"method": "Perturbation theory in r²SCAN+rVV10 by our DFT code, on one shifted k-point, with the ions' part from the harmonic modes at Γ. One soft mode can dominate that part in a cell.", "known_error": "These weren't checked against measurements, and defect levels in a quenched cell's gap can inflate them. In 99 chalcogenide cells the electronic constant was a median 6% above that of a method in VASP, and the static one 9%. In this cell, the program warned that the k-points may be too few for this response.", "electronic_dielectric_constant": 21.4, "static_dielectric_constant": 44.5, "mean_born_charges_e": {"As": 1.26, "Sb": 3.17, "Te": -0.86}}, "run_times": ["r²SCAN+rVV10 relaxation, perturbation theory with a field and Allen–Feldman sums in our DFT code (103 atoms): 3,979 s on 16 vCPUs (AMD EPYC)."]}